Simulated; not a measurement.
{"formula": "Si3N4", "crystal": "β-Si3N4", "space_group": "P6_3/m", "property": "how much a point defect lowers the lattice thermal conductivity", "of": {"defect": "H between the atoms", "charge": -1, "unpaired_electrons": 0, "masses_amu": {"H": 1.0}, "1e20_per_cm3_as_percent_of_the_atoms": 0.1}, "series": ["Defects between the atoms in β-Si3N4, at a charge of −1, as scatterers of heat", "H between the atoms in β-Si3N4, at each charge, as a scatterer of heat", "H between the atoms in different crystals, at a charge of −1, as a scatterer of heat"], "method": {"programs": "VASP 6.6.1 for the forces, phono3py 4.13 for three-phonon scattering and the Boltzmann equation, FourPhonon 1.3 for four-phonon scattering, and our own scripts for the sum over the three lowest branches, isotope scattering (by Tamura's formula), relaxations, force constants and T-matrix", "steps": ["The defect's spin and starting structure were taken from a separate search of ours in VASP, among several structures. By that search's energies in r²SCAN, set against HSE06's band edges, this is its stable charge for Fermi levels from 3.36 to 5.77 eV above the valence-band top, in a gap of 5.77 eV.", "It was relaxed in r²SCAN in supercells of 84 and 210 sites, and from r²SCAN's structure in HSE06 and in PBEsol in 84, each at that method's own lattice constants, in a uniform background charge. Its distances and stretching constants are given for the large supercell in r²SCAN, and for the small one in the other two.", "In each of those, force constants were calculated for the guest and its first neighbours, and for any far-moved or spin-bearing atoms and their neighbours, by moves of ±0.02 Å, with symmetry used for equivalent atoms. In r²SCAN's small supercell that was done for the nearest 13 atoms, out to about the second neighbours, and every method takes the outer ones' part from there. HSE06 and PBEsol take the change from the small supercell to the large one from r²SCAN. Further out, to about 9 Å, the change in the force constants comes from the defect's strain and the pure crystal's third-order constants.", "Each phonon's rate of scattering is the T-matrix's, which holds to all orders for one defect in an endless crystal (after Mingo and others, 2010). It's averaged over the defect's orientations, multiplied by the concentration, and added to the phonon's other rates. A rate that is given for a frequency is a weighted mean over the phonons within about 12% of it, each scaled to it as the fourth power (or within about 20% and as the square, for the pure crystal's). So near a sharp resonance it can be far from the rate at that very frequency. Mass and bonds interfere, so their separate parts don't add up to the whole. A resonance here is a frequency at which one scattering channel's phase shift rises through an odd multiple of π/2, where that channel scatters as strongly as it can. It may be sharp or very broad, and is counted only if the shift goes on by at least 0.1π before it falls back. The shifts are found with the crystal's spectrum smoothed over about 0.2% of its highest frequency, so a resonance that needs a sharper feature of that spectrum, such as a flat band's edge, isn't counted. In 200 tests on coarser grids of frequencies and wavevectors, 96% gave the same result within 3%. In the others the lowest resonance moved by up to 60%, or was found on only one grid.", "The pure crystal was relaxed in each method, at 0 K and with no thermal expansion. HSE06's was relaxed in r²SCAN with the hybrid's change in the forces and stress added, as found in a supercell of 84 atoms.", "Its harmonic force constants come from moving each atom by ±0.02 Å, in r²SCAN in a supercell of 210 atoms. HSE06's and PBEsol's are those, plus the method's own difference from r²SCAN in 84 atoms. Each supercell has one k-point, away from Γ, and a cutoff of 420 eV. The dipoles' long-range part has VASP's Born charges in PBEsol, and the electronic permittivity in r²SCAN from our DFT code. It's multiplied by 1.01 in HSE06 and 0.93 in PBEsol, as fitted to their distant force constants.", "Its third- and fourth-order constants were fitted to the forces in small, randomly shaken supercells, in r²SCAN and in PBEsol. HSE06 has no fit of its own. It takes r²SCAN's, with the third order multiplied by 1.01, the ratio of the two methods' cubic forces in one shaken supercell.", "The conductivity is the lattice's alone, with three-phonon, four-phonon and natural isotope scattering, and is a mean over directions unless one is named. Relaxation times were summed over a mesh of 1,701 wavevectors, except in the three lowest branches, which our own script summed over 6,000 distinct ones that crowd towards Γ. There the three- and four-phonon rates are interpolated, with the three-phonon ones near Γ calculated on meshes two and four times as fine. For longer waves than were calculated, both are taken to fall as the square of the frequency. What the full solution of the Boltzmann equation adds to the relaxation times' result was taken from a mesh of 275 wavevectors, and the tunnelling between branches was added."], "known_error": "This method missed our pass mark against measurements at 300 K. For 11 impurities that give few free carriers, r²SCAN's added thermal resistivity is typically off by a factor of 1.6, either way, where the mark was 1.5. The worst three are off by 2.5 to 3, and the conductivity itself typically by 22%. Of 21 pairs of their samples that differ clearly, 15 are in the right order. A twelfth impurity gave no result. No interstitial is in that check. It's much worse for dopants that give free carriers. For five in Si, 3C-SiC and GaN, the measured added resistivity is typically four times r²SCAN's, and can be far more, probably because the carriers' own scattering is left out. So these values aren't those of a crystal with that many free carriers. The change in the force constants is cut off beyond the nearest atoms, in every method alike. Against r²SCAN's own forces for a frozen sound wave, on ten dopants, that put the bonds' part of the scattering off by about 10% in the middle of the acoustic band, and by a typical factor of 1.5 (2.7 at worst) at the lowest frequencies tested, either way. Against published calculations of 12 defects, r²SCAN's added resistivity is within 40% for nine. For three shallow dopants it's about two to four times smaller than theirs, which we haven't explained."}, "results": {"r²SCAN": {"mean_conductivity_at_300_K_without_free_carriers_W_per_m_K": {"pure": 208, "1e17 per cm³": 208, "1e18 per cm³": 207, "1e19 per cm³": 197, "1e20 per cm³": 145, "1e21 per cm³": 67.7}, "defects_per_cm3_that_lower_it_by": {"a tenth": 2e+19, "half": 3.1e+20}, "with_1e20_defects_per_cm3": {"fall_at_300_K_percent": 30, "added_thermal_resistivity_at_300_K_m_K_per_kW": 2.1, "conductivity_at_300_K_with_part_of_the_scattering_W_per_m_K": {"the change of the bonds alone, as if the guest had no mass": 146}, "other_conductivities_W_per_m_K": {"across c, at 300 K": {"pure": 143, "with_defects": 108}, "along c, at 300 K": {"pure": 337, "with_defects": 219}, "at 200 K": {"pure": 395, "with_defects": 231}, "at 400 K": {"pure": 137, "with_defects": 105}, "at 600 K": {"pure": 80.8, "with_defects": 68.4}, "with boundaries that limit free paths to 20 nm, at 300 K": {"pure": 25.1, "with_defects": 20.9}, "with boundaries that limit free paths to 100 nm, at 300 K": {"pure": 66.8, "with_defects": 47.2}, "with boundaries that limit free paths to 1000 nm, at 300 K": {"pure": 143, "with_defects": 93.2}}, "below_which_half_of_the_heat_is_carried_by_relaxation_times_at_300_K": {"frequency_THz": {"pure": 5.0}, "free_path_nm": {"pure": 260}}, "mean_scattering_rates_of_phonons_at_300_K_per_ns": {"2 THz": {"by_the_defects": 0.31, "by_their_bonds_alone": 0.31, "in_the_pure_crystal": 5.8}, "3 THz": {"by_the_defects": 3.0, "by_their_bonds_alone": 2.9, "in_the_pure_crystal": 13}, "4 THz": {"by_the_defects": 4.6, "by_their_bonds_alone": 4.5, "in_the_pure_crystal": 17}, "6 THz": {"by_the_defects": 34, "by_their_bonds_alone": 33, "in_the_pure_crystal": 37}, "8 THz": {"by_the_defects": 64, "by_their_bonds_alone": 63, "in_the_pure_crystal": 52}, "12 THz": {"by_the_defects": 79, "by_their_bonds_alone": 78, "in_the_pure_crystal": 86}}}, "lowest_resonance": "none up to 14 THz, below which over 90% of the pure crystal's heat is carried", "the_guest's_neighbours": [{"to": "2 Si", "distance_Å": 1.59, "stretching_constant_eV_per_Å2": 4.7}, {"to": "2 N", "distance_Å": 2.1, "stretching_constant_eV_per_Å2": 4.5}, {"to": "1 N", "distance_Å": 2.1, "stretching_constant_eV_per_Å2": 5.1}, {"to": "2 N", "distance_Å": 2.12, "stretching_constant_eV_per_Å2": 4.0}, {"to": "1 Si", "distance_Å": 2.26, "stretching_constant_eV_per_Å2": -0.4}, {"to": "1 N", "distance_Å": 2.3, "stretching_constant_eV_per_Å2": 1.2}], "principal_stiffnesses_against_moving_that_atom_alone_eV_per_Å2": {"H": [7.5, 11.7, 15.3]}}, "HSE06": {"mean_conductivity_at_300_K_without_free_carriers_W_per_m_K": {"pure": 207, "1e17 per cm³": 207, "1e18 per cm³": 206, "1e19 per cm³": 196, "1e20 per cm³": 144, "1e21 per cm³": 67.1}, "defects_per_cm3_that_lower_it_by": {"a tenth": 2e+19, "half": 3.1e+20}, "with_1e20_defects_per_cm3": {"fall_at_300_K_percent": 31, "added_thermal_resistivity_at_300_K_m_K_per_kW": 2.1, "conductivity_at_300_K_with_part_of_the_scattering_W_per_m_K": {"the change of the bonds alone, as if the guest had no mass": 144}, "other_conductivities_W_per_m_K": {"across c, at 300 K": {"pure": 143, "with_defects": 107}, "along c, at 300 K": {"pure": 336, "with_defects": 216}, "at 200 K": {"pure": 391, "with_defects": 227}, "at 400 K": {"pure": 137, "with_defects": 105}, "at 600 K": {"pure": 81.0, "with_defects": 68.3}, "with boundaries that limit free paths to 20 nm, at 300 K": {"pure": 25.3, "with_defects": 21.1}, "with boundaries that limit free paths to 100 nm, at 300 K": {"pure": 67.2, "with_defects": 47.4}, "with boundaries that limit free paths to 1000 nm, at 300 K": {"pure": 143, "with_defects": 92.7}}, "below_which_half_of_the_heat_is_carried_by_relaxation_times_at_300_K": {"frequency_THz": {"pure": 5.0}, "free_path_nm": {"pure": 260}}, "mean_scattering_rates_of_phonons_at_300_K_per_ns": {"2 THz": {"by_the_defects": 0.3, "by_their_bonds_alone": 0.3, "in_the_pure_crystal": 6.0}, "3 THz": {"by_the_defects": 2.9, "by_their_bonds_alone": 2.9, "in_the_pure_crystal": 13}, "4 THz": {"by_the_defects": 4.6, "by_their_bonds_alone": 4.6, "in_the_pure_crystal": 17}, "6 THz": {"by_the_defects": 34, "by_their_bonds_alone": 33, "in_the_pure_crystal": 37}, "8 THz": {"by_the_defects": 66, "by_their_bonds_alone": 65, "in_the_pure_crystal": 53}, "12 THz": {"by_the_defects": 80, "by_their_bonds_alone": 79, "in_the_pure_crystal": 86}}}, "lowest_resonance": "none up to 14 THz, below which over 90% of the pure crystal's heat is carried", "the_guest's_neighbours": [{"to": "2 Si", "distance_Å": 1.59, "stretching_constant_eV_per_Å2": 4.8}, {"to": "2 N", "distance_Å": 2.09, "stretching_constant_eV_per_Å2": 4.6}, {"to": "1 N", "distance_Å": 2.1, "stretching_constant_eV_per_Å2": 4.1}, {"to": "1 N", "distance_Å": 2.11, "stretching_constant_eV_per_Å2": 5.0}, {"to": "1 N", "distance_Å": 2.12, "stretching_constant_eV_per_Å2": 3.9}, {"to": "1 Si", "distance_Å": 2.24, "stretching_constant_eV_per_Å2": -0.4}, {"to": "1 N", "distance_Å": 2.29, "stretching_constant_eV_per_Å2": 1.2}], "principal_stiffnesses_against_moving_that_atom_alone_eV_per_Å2": {"H": [7.5, 11.5, 15.2]}}, "PBEsol": {"mean_conductivity_at_300_K_without_free_carriers_W_per_m_K": {"pure": 165, "1e17 per cm³": 165, "1e18 per cm³": 164, "1e19 per cm³": 156, "1e20 per cm³": 114, "1e21 per cm³": 52.9}, "defects_per_cm3_that_lower_it_by": {"a tenth": 2e+19, "half": 3e+20}, "with_1e20_defects_per_cm3": {"fall_at_300_K_percent": 31, "added_thermal_resistivity_at_300_K_m_K_per_kW": 2.7, "conductivity_at_300_K_with_part_of_the_scattering_W_per_m_K": {"the change of the bonds alone, as if the guest had no mass": 115}, "other_conductivities_W_per_m_K": {"across c, at 300 K": {"pure": 113, "with_defects": 84.9}, "along c, at 300 K": {"pure": 267, "with_defects": 173}, "at 200 K": {"pure": 306, "with_defects": 176}, "at 400 K": {"pure": 110, "with_defects": 84.3}, "at 600 K": {"pure": 65.5, "with_defects": 55.3}, "with boundaries that limit free paths to 20 nm, at 300 K": {"pure": 23.3, "with_defects": 19.4}, "with boundaries that limit free paths to 100 nm, at 300 K": {"pure": 59.0, "with_defects": 41.7}, "with boundaries that limit free paths to 1000 nm, at 300 K": {"pure": 118, "with_defects": 77.6}}, "below_which_half_of_the_heat_is_carried_by_relaxation_times_at_300_K": {"frequency_THz": {"pure": 4.9}, "free_path_nm": {"pure": 210}}, "mean_scattering_rates_of_phonons_at_300_K_per_ns": {"2 THz": {"by_the_defects": 0.45, "by_their_bonds_alone": 0.45, "in_the_pure_crystal": 7.8}, "3 THz": {"by_the_defects": 3.6, "by_their_bonds_alone": 3.5, "in_the_pure_crystal": 17}, "4 THz": {"by_the_defects": 5.7, "by_their_bonds_alone": 5.6, "in_the_pure_crystal": 21}, "6 THz": {"by_the_defects": 40, "by_their_bonds_alone": 40, "in_the_pure_crystal": 45}, "8 THz": {"by_the_defects": 75, "by_their_bonds_alone": 74, "in_the_pure_crystal": 66}, "12 THz": {"by_the_defects": 76, "by_their_bonds_alone": 75, "in_the_pure_crystal": 110}}}, "lowest_resonance": "none up to 13 THz, below which over 90% of the pure crystal's heat is carried", "the_guest's_neighbours": [{"to": "2 Si", "distance_Å": 1.61, "stretching_constant_eV_per_Å2": 4.8}, {"to": "2 N", "distance_Å": 2.1, "stretching_constant_eV_per_Å2": 4.1}, {"to": "1 N", "distance_Å": 2.11, "stretching_constant_eV_per_Å2": 3.7}, {"to": "1 N", "distance_Å": 2.12, "stretching_constant_eV_per_Å2": 3.5}, {"to": "1 N", "distance_Å": 2.13, "stretching_constant_eV_per_Å2": 4.4}, {"to": "1 Si", "distance_Å": 2.25, "stretching_constant_eV_per_Å2": -0.3}, {"to": "1 N", "distance_Å": 2.29, "stretching_constant_eV_per_Å2": 1.1}], "principal_stiffnesses_against_moving_that_atom_alone_eV_per_Å2": {"H": [6.6, 10.5, 14.1]}}}, "agreement": "At 300 K, 1e20 of these defects per cm³ lower the mean conductivity by 30% in r²SCAN, 31% in HSE06 and 31% in PBEsol. So the methods roughly agree on the added resistivity, whose largest value is 1.28 times the smallest. None of them has a resonance in the range that was searched.", "structure": {"host": {"cell_in_Å": {"r²SCAN": {"a": 7.605, "c": 2.906}, "HSE06": {"a": 7.598, "c": 2.902}, "PBEsol": {"a": 7.626, "c": 2.911}}, "sites_in_r²SCAN": [["Si", "6h", 0.1754, 0.406, 0.25], ["N", "2c", 0.3333, 0.6667, 0.25], ["N", "6h", 0.3303, 0.299, 0.25]], "starting_structure": "a measured one from the Crystallography Open Database"}, "the_guest's_place_in_r²SCAN_as_fractions_of_the_cell": [0.329, 0.479, 0.75], "nearby_atoms_in_r²SCAN_in_Å_from_the_guest_with_x_along_a_and_y_in_the_plane_of_a_and_b": [["H", 0.0, 0.0, 0.0], ["Si", -0.81, -0.46, 1.29], ["Si", -0.81, -0.46, -1.29], ["N", 0.72, -1.29, 1.49], ["N", 0.72, -1.29, -1.49], ["N", -1.84, -1.02, 0.0], ["N", -0.7, 1.29, 1.53], ["N", -0.7, 1.29, -1.53], ["Si", 1.53, -1.66, 0.0], ["N", 1.75, 1.5, 0.0], ["Si", 0.9, 1.94, 1.46], ["Si", 0.9, 1.94, -1.46], ["N", 3.12, -0.96, 0.0]]}, "notes": {"on all the methods": ["These values are for this defect alone, spread at random, with no clusters or precipitates. The higher concentrations may be far more than the crystal can dissolve.", "A charged defect comes with free carriers or with other defects that balance its charge, and their own scattering is left out, as is any heat that carriers conduct. For a shallow dopant, the free carriers can scatter more than the dopant does.", "The charge's pull on the ions is included only within the supercell. In 16 tests in r²SCAN, carrying it on to 11 Å by Coulomb's law typically raised the added resistivity by about 10% (from −4 to +21%), so it's probably a little low here, unless other charges screen that pull. The rates at the lowest frequencies typically rose by half, and at most nearly threefold, while some others fell. In 56 more tests it moved the lowest resonance by over 10% in about a tenth, and at most by a factor of two.", "In r²SCAN the defect has less symmetry in the small supercell than in the large one. So where HSE06 and PBEsol split neighbours or stiffnesses that are alike in r²SCAN, that's probably their small supercell's doing.", "Spin–orbit coupling is left out.", "In r²SCAN, the added resistivity at 1e20 per cm³ changes by 0.84% without the finest mesh of wavevectors, by relaxation times, and by 0.12% if the second neighbours' own force constants come from the strain alone.", "Our conductivity of pure β-Si3N4 is about twice the measured one in r²SCAN and HSE06, and 1.5 times in PBEsol. Li and others (1999) found 69 W/(m K) across c and 180 along it, in single grains of a ceramic, and Tatsumi, Togo and Tanaka (arXiv:1612.08480), who quote that, calculated nearly the same. We haven't explained the gap, though fresh force constants in PBEsol gave our own value again within 5%. So our conductivities, and the shares by which defects lower them, may be much too high.", "The pure crystal's own force constants and scattering rates were calculated once beforehand, in 600 core-hours, which the runs below leave out.", "VASP prints its BRMIX warning once in a charged cell's first, rough run, since that starts from neutral atoms' density. That one is harmless."]}, "run_times": ["r²SCAN relaxation in VASP (85 atoms): 313 s on 16 vCPUs (AMD EPYC).", "r²SCAN force constants in VASP, 2 runs (85 atoms): 1,199 to 1,406 s each on 16 vCPUs (Intel Xeon).", "the change in the force constants, and the supercell's stability, 4 runs: 2 s each on 4 vCPUs (AMD EPYC, Intel Xeon).", "r²SCAN relaxation in VASP (211 atoms): 1,530 s on 32 vCPUs (Intel Xeon).", "r²SCAN force constants in VASP, 7 runs (211 atoms): 1,003 to 2,090 s each on 32 vCPUs (AMD EPYC, Intel Xeon).", "the T-matrix, and the Boltzmann equation in phono3py, 3 runs: 152 to 172 s each on 16 vCPUs (AMD EPYC, Intel Xeon).", "the scattering's phase shifts, for any resonances, 3 runs: 58 to 73 s each on 16 vCPUs (AMD EPYC).", "HSE06 relaxation in VASP (85 atoms): 321 s on 16 vCPUs (Intel Xeon).", "HSE06 force constants in VASP, 5 runs (85 atoms): 1,499 to 2,171 s each on 16 vCPUs (AMD EPYC, Intel Xeon).", "PBEsol relaxation in VASP (85 atoms): 135 s on 16 vCPUs (Intel Xeon).", "PBEsol force constants in VASP (85 atoms): 1,532 s on 16 vCPUs (AMD EPYC)."]}